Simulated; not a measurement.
{"formula": "LaMoN3", "space_group": "P2_1/m", "property": "electric field gradients and quadrupole couplings", "method": {"name": "r²SCAN", "program": "dft", "known_error": "In our tests on 74 crystals, 83 quadrupole couplings of various elements lay typically 10% from the measured ones, and within 25% four times in five, though small ones can be far off."}, "notes": ["The gradients are for atoms at rest. Vzz is the tensor's principal value of largest size. A coupling is the size of eQVzz/h, for the isotope's tabulated quadrupole moment Q (Stone, IAEA, INDC(NDS)-0833, 2021). A site's number counts its element's sites in the structure's order.", "The remaining notes are on the crystal's structure and ground state.", "The gap in r²SCAN is typically 20 to 30% too narrow, by our tests."], "caution": "Some of these results are doubtful; see the notes after them.", "structure": {"cell": {"a": 5.816, "b": 3.893, "c": 7.88, "beta": 109.04}, "sites": [["La", "2e", 0.2452, 0.25, 0.191], ["Mo", "2e", 0.1437, 0.25, 0.6679], ["N", "2e", 0.0403, 0.25, 0.865], ["N", "2e", 0.4653, 0.25, 0.734], ["N", "2e", 0.9753, 0.25, 0.3901]], "relaxed_in": "r²SCAN", "starting_structure": "a calculated one from the Materials Project"}, "values": {"sites": {"La": {"Vzz_1e21_V_per_m2": -14.2, "asymmetry": 0.95, "isotope": "139La", "quadrupole_coupling_size_MHz": 70.6, "highest_NQR_line_MHz": 13.7}, "Mo": {"Vzz_1e21_V_per_m2": -7.69, "asymmetry": 0.2, "isotope": "95Mo", "quadrupole_coupling_size_MHz": 4.09, "highest_NQR_line_MHz": 1.22}, "N1": {"Vzz_1e21_V_per_m2": 3.02, "asymmetry": 0.33, "Vzz_axis": "along b", "isotope": "14N", "quadrupole_coupling_size_MHz": 1.49, "highest_NQR_line_MHz": 1.24}, "N2": {"Vzz_1e21_V_per_m2": -2.41, "asymmetry": 0.56, "Vzz_axis": "at 13° to its shortest bond (to Mo)", "isotope": "14N", "quadrupole_coupling_size_MHz": 1.19, "highest_NQR_line_MHz": 1.06}, "N3": {"Vzz_1e21_V_per_m2": 1.55, "asymmetry": 0.7, "Vzz_axis": "along b", "isotope": "14N", "quadrupole_coupling_size_MHz": 0.766, "highest_NQR_line_MHz": 0.708}}}, "ground_state": {"method": "r²SCAN", "program": "dft", "energy_above_hull_meV_per_atom": 31, "magnetic_order": "none"}, "notes_on_the_results": {"notes": ["By Löwdin's projections, N1's p orbital along the axis of Vzz holds 1.27 electrons, and the two across it 1.40 each on average; N2's p orbital along the axis of Vzz holds 1.34 electrons, and the two across it 1.35 each on average; N3's p orbital along the axis of Vzz holds 1.34 electrons, and the two across it 1.44 each on average. These counts move charge from anions to cations, so they compare only between sites with like neighbours, and to about 0.03 electron. In our tests an imbalance of under 0.2 electron followed the gradient poorly.", "Where the asymmetry is near 1, Vzz's sign and axis say little.", "The remaining notes are on the crystal's structure and ground state.", "The crystal lies 31 meV per atom above another structure of this formula, one from the Materials Project in space group C2/c."]}, "run_times": {"this_property": ["r²SCAN single point with electric field gradients (10 atoms, 240 k-points): 16 s on 4 vCPUs (AMD EPYC).", "r²SCAN single point (10 atoms, 240 k-points): 18 s on 4 vCPUs (AMD EPYC).", "Together these used 2.3 vCPU-minutes."]}}